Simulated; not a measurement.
{"formula": "LuMnO3", "space_group": "P6_3cm", "property": "relaxed structure and ground state", "method": {"name": "r²SCAN+D4", "program": "dft", "in_general": "The crystal is relaxed with density functional theory in a plane-wave PAW code, using r²SCAN+D4, with spin. That is r²SCAN, a meta-GGA functional, with the D4 correction for dispersion forces. DFT starts from a learned potential's guess (PET-MAD or PET-OMat) where that lies near the starting structure, and from the starting structure too where the guess goes far. A few collinear magnetic orders are tried wherever a moment survives, and the relaxation keeps the starting symmetry unless such an order lowers it. All this is at 0 K, for perfectly ordered crystals, without zero-point energy, spin–orbit coupling or a Hubbard U. D4 adds an attraction between pairs of atoms, whose strength goes by their elements, their numbers of neighbours and their estimated charges, and a term for triples. For many elements the pairs' strength can change abruptly with the number of neighbours, which put steps of up to 40 meV per atom in the energies of their measured crystals as we scaled the cells. Such steps turned up with Be, Na, Mg, K, Ca, Cr, Mn, Fe, Co, Ni, Rb, Sr, Tc, Ru, Pd, In, Sn, Cs, Ba, Eu, Re, Os, Tl and Pb, though seldom with some of them. Smaller ones, of up to about 7 meV per atom, also turned up with some of the other elements, most often Mo and W."}, "notes": ["The dispersion term of r²SCAN+D4 can change abruptly with an atom's number of neighbours. As we scaled measured crystals' cells, this put steps of up to 36 meV per atom in the energies of some with Mn. We didn't check this crystal or its elements' references for such a step. One could make its cell and energy wrong."], "structure": {"cell": {"a": 5.992, "c": 11.374}, "sites": [["Lu", "2a", 0, 0, 0], ["Lu", "4b", "1/3", "2/3", 0.0473], ["Mn", "6c", 0.3336, 0, 0.277], ["O", "2a", 0, 0, 0.3022], ["O", "4b", "1/3", "2/3", 0.2558], ["O", "6c", 0.3034, 0, 0.113], ["O", "6c", 0.3628, 0, 0.4406]], "relaxed_in": "r²SCAN+D4", "starting_structure": "a measured one from the Crystallography Open Database", "before_relaxation": {"space_group": "P6_3cm", "cell": {"a": 6.038, "c": 11.361}, "sites": [["Lu", "2a", 0, 0, 0], ["Lu", "4b", "1/3", "2/3", 0.0436], ["Mn", "6c", 0.3355, 0, 0.2747], ["O", "2a", 0, 0, 0.3024], ["O", "4b", "1/3", "2/3", 0.2549], ["O", "6c", 0.307, 0, 0.1097], ["O", "6c", 0.3614, 0, 0.4377]]}}, "values": {"volume_Å3_per_atom": 11.79, "density_g_per_cm3": 7.83, "formation_energy_eV_per_atom": -3.076, "band_gap_eV": 1.01, "least_direct_gap_eV": 1.01, "magnetic_order": "ferrimagnetic", "net_spin_moment_μB_per_formula_unit": 1.33, "largest_atomic_spin_moment_μB": 3.16}, "measured": ["Measured at 293 K: a = 6.038 Å and c = 11.361 Å (Acta Crystallographica E, 2001; COD 2200582). The relaxed volume is 1.4% smaller. In the measured cell, the relaxed fractional coordinates put every atom within 0.03 Å of its measured place."], "notes_on_the_results": {"notes": ["Relaxed LuMnO₃: space group P6_3cm, 30 atoms in the primitive cell, 11.79 Å³ per atom, 7.83 g/cm³", "Neighbours: Lu1 and Lu2 have 7 O at 2.22 to 2.37 Å. Mn has 5 O (2 at 1.87, 2 at 2.01 and 1 at 2.02 Å) [MnO₅ trigonal bipyramid]. O1 and O2 have 3 Mn at 2.01 to 2.02 Å and 1 Lu at 2.25 to 2.37 Å. O3 and O4 have 1 Mn at 1.87 Å and 3 Lu at 2.22 to 2.28 Å. The shortest Lu–Mn distance is 3.23 Å, Mn–Mn 3.46 Å and Lu–Lu 3.46 Å.", "Formation energy: −3.076 eV per atom, from hcp Lu (space group P6_3/mmc, ferromagnetic in r²SCAN+D4, unlike the real metal; the moments lower it by about 25 meV per atom), antiferromagnetic δ-Mn (space group Im-3m, not its usual form) and O₂ molecules.", "Magnetism: ferrimagnetic, with a net moment of 1.33 μB per formula unit (μ₀M = 0.264 T). Spins are opposed in 2/3 of the Mn–Mn pairs at 3.46 Å. The moments within atomic spheres, whose radii are about 0.4 of each atom's shortest bond and so grow with it, are Mn 3.16 and −3.08 μB.", "This is the lowest state found from 13 collinear starts. On the structure relaxed from parallel spins, rougher runs with fewer k-points give the states these energies in meV per Mn, by the share of Mn–Mn pairs that are opposed: this order (2/3 at 3.48 Å and 2/9 at 6.02 Å), −58; 2/3 at 3.48 Å and 28% at 6.02 Å, −58; 2/3 at 3.48 Å and 2/3 at 6.02 Å, −55; 4/9 at 3.48 Å and 4/9 at 6.02 Å, −35; parallel, 0. With each relaxed and with the full k-points, this state lies 61 meV per Mn below parallel spins. The list leaves out further states, from −35 up. In the list, the state at 0 is a metal.", "Band gap (r²SCAN+D4): 1.01 eV, direct, at Γ. Both edges belong to the majority spin."], "on_the_method": {"caveats": ["Its ground state is ferrimagnetic by opposed spins, unequal in size or number, on sites that are all alike in the starting structure."]}}, "run_times": {"this_calculation": ["r²SCAN+D4 single point (30 atoms, 32 k-points, spin-polarised): 31 s on 4 vCPUs (AMD EPYC).", "r²SCAN+D4 single point, 19 runs (spin-polarised): from 13 s (30 atoms, 75 k-points, light settings) to 2.0 min (60 atoms, 72 k-points) on 16 vCPUs, summing to 13 min.", "r²SCAN+D4 relaxation, 3 runs (spin-polarised, 5 steps): from 36 s (30 atoms, 144 k-points) to 4.6 min (60 atoms, 45 k-points) on 16 vCPUs, summing to 6.0 min.", "r²SCAN+D4 single point with band energies, 2 runs (30 atoms, 144 k-points, spin-polarised): 51 s (bands at 4 k-points) and 66 s (bands at 57 k-points) on 16 vCPUs (AMD EPYC).", "Together these used 5.6 vCPU-hours."]}}